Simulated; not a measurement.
{"formula": "Ti3Pd5", "space_group": "P4/mmm", "property": "relaxed structure and formation energy", "method": {"name": "r²SCAN", "program": "dft", "known_error": "On alloys and other crystals with few anions or none in our tests, it missed measured formation enthalpies by 0.05 eV per atom and volumes by 1.5% on average."}, "notes": ["A learned potential took the relaxation's first steps, and DFT finished it. No distortion of lower symmetry was looked for, except any that an order of spins or orbitals brings, so the crystal may be unstable against one.", "The hull is built from a list of measured and predicted phases of these elements, in the same method. Most of those were relaxed by a learned potential and then loosely by DFT, which in a few left the potential's cell as it was.", "In our tests the cohesive energies of 22 transition metals missed by 0.4 eV per atom on average, and a compound carries its elements' errors in proportion.", "The states at the Fermi level are averaged over about 0.1 eV.", "A label such as Ti1 counts that element's sites, in the structure's order."], "values": {"formation_energy_eV_per_atom": -0.63, "energy_above_hull_meV_per_atom": 0, "cohesive_energy_eV_per_atom": 4.95, "band_gap_eV": 0.0, "states_at_fermi_level_per_eV_per_atom": 0.57, "unenhanced_sommerfeld_coefficient_mJ_per_K2_per_mol_of_atoms": 1.34, "density_g_per_cm3": 9.13, "volume_Å3_per_atom": 15.35, "magnetic_order": "none", "dimensions_of_bonding": 3, "is_polar": false, "nearest_neighbours_Å": {"Ti–Pd": 2.61, "Pd–Pd": 2.73}, "neighbours": {"Ti1": "10 Pd (8 at 2.69 and 2 at 2.94 Å) and 4 Ti at 3.28 Å", "Ti2": "9 Pd (4 at 2.61, 1 at 2.78 and 4 at 2.80 Å) and 5 Ti (1 at 3.13 and 4 at 3.28 Å)", "Pd1": "6 Pd (2 at 2.77 and 4 at 3.28 Å) and 8 Ti at 2.80 Å", "Pd2": "5 Ti (4 at 2.61 and 1 at 2.94 Å) and 5 Pd (1 at 2.77 and 4 at 2.80 Å)", "Pd3": "5 Ti (4 at 2.69 and 1 at 2.78 Å) and 5 Pd (1 at 2.73 and 4 at 2.80 Å)"}, "lowest_mixture_of_other_formulas": [{"formula": "Ti2Pd3", "space_group": "Cmcm", "share_of_atoms": 0.625, "formation_energy_eV_per_atom": -0.616, "structure_is_from": "the Materials Project"}, {"formula": "TiPd2", "space_group": "Immm", "share_of_atoms": 0.375, "formation_energy_eV_per_atom": -0.649, "structure_is_from": "the Materials Project"}], "energy_above_that_mixture_meV_per_atom": -1}, "structure": {"cell": {"a": 3.279, "c": 11.428}, "sites": [["Ti", "1a", 0, 0, 0], ["Ti", "2h", 0.5, 0.5, 0.3629], ["Pd", "1b", 0, 0, 0.5], ["Pd", "2g", 0, 0, 0.2576], ["Pd", "2h", 0.5, 0.5, 0.1196]], "relaxed_in": "r²SCAN", "before_relaxation": {"source": "a calculated one from the Materials Project", "space_group": "P4/mmm", "cell": {"a": 3.28, "c": 11.455}, "sites": [["Ti", "1a", 0, 0, 0], ["Ti", "2h", 0.5, 0.5, 0.3622], ["Pd", "1b", 0, 0, 0.5], ["Pd", "2g", 0, 0, 0.2577], ["Pd", "2h", 0.5, 0.5, 0.1196]]}}, "measured": ["Measured at an unlisted temperature: a = 3.263 Å and c = 11.436 Å (Krautwasser et al., Zeitschrift für Metallkunde 59, 724, 1968; COD 1522190). The relaxed volume is 0.9% larger. Only the cell is compared, since that entry's coordinates are uncertain."], "notes_on_the_results": {"notes": ["The formation energy is relative to ω-Ti (lower in r²SCAN than its usual form) and fcc Pd (ferromagnetic in r²SCAN, unlike the real metal; the moments lower it by about 10 meV per atom).", "Another structure of this formula, one built by analogy with a form of Ti₃Pt₅, in space group Ibam, lies 4 meV per atom above the crystal, which counts as a tie, and has nearly the same volume.", "The relaxed crystal is itself among the listed phases, one from the Materials Project, and the Materials Project or the COD lists a sample in its space group.", "No lower state came from starting with parallel or opposed spins."]}, "run_times": {"relaxation_and_ground_state": ["The learned potential PET-MAD, first guess at the structure, which DFT may not use (8 atoms): 7 s on 4 vCPUs (AMD EPYC).", "r²SCAN single point, 10 runs: from 7 s (8 atoms, 256 k-points, light settings) to 79 s (16 atoms, 128 k-points, spin-polarised, light settings) on 4 vCPUs, summing to 6.6 min.", "r²SCAN single point (16 atoms, 128 k-points, spin-polarised, light settings): 30 s on 16 vCPUs (AMD EPYC).", "r²SCAN relaxation (8 atoms, 288 k-points, 6 steps): 41 s on 4 vCPUs (AMD EPYC).", "r²SCAN single point with band energies (8 atoms, 392 k-points, bands at 164 k-points): 28 s on 4 vCPUs (AMD EPYC).", "Together these used 40 vCPU-minutes."]}}